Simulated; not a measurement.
{"formula": "CaSn2GeTe4", "space_group": "P2/m", "property": "relaxed structure and formation energy", "method": {"name": "r²SCAN+rVV10", "program": "our DFT code", "known_error": "On compounds with a large volume per atom in our tests, it missed measured formation enthalpies by 0.06 eV per atom and volumes by 1.7% on average. Its competing phases and elements may have used any of our builds. Put on one zero, their energies agreed within 0.13 meV per atom in nine of ten, but about one magnetic run in fifty ended in another state."}, "notes": ["A learned potential took the relaxation's first steps, and DFT finished it. No distortion of lower symmetry was looked for, except any that an order of spins or orbitals brings, so the crystal may be unstable against one.", "The values with spin–orbit coupling rest on a further run, with no atom moved. All the others leave it out. In our tests on six compounds, our DFT code and VASP differed by 0.01 eV per atom on average in the coupling's effect on the formation energy.", "The hull is built from a list of measured and predicted phases of these elements, in the same method. Most of those were relaxed by a learned potential and then loosely by DFT, which in a few left the potential's cell as it was.", "A label such as Sn1 counts that element's sites, in the structure's order.", "The formation energy is relative to fcc Ca, grey Sn, diamond Ge and trigonal Te.", "Our list of phases has no other structure of this formula, so none was compared.", "Its two gaps alone don't show whether spin–orbit coupling has inverted the bands.", "With spin–orbit coupling a gap in r²SCAN+rVV10 is usually too narrow, unless the bands are inverted, so it needn't be nearer the real one than the gap without."], "caution": "Some of these results are doubtful; see the notes after them.", "structure": {"cell": {"a": 7.672, "b": 4.413, "c": 7.689, "beta": 109.41}, "sites": [["Ca", "1a", 0, 0, 0], ["Sn", "1e", 0.5, 0.5, 0], ["Sn", "1g", 0.5, 0, 0.5], ["Ge", "1f", 0, 0.5, 0.5], ["Te", "2m", 0.238, 0, 0.7386], ["Te", "2n", 0.2428, 0.5, 0.2552]], "relaxed_in": "r²SCAN+rVV10", "before_relaxation": {"source": "a calculated one from the Alexandria database", "space_group": "P2/m", "cell": {"a": 7.75, "b": 4.462, "c": 7.765, "beta": 109.39}, "sites": [["Ca", "1a", 0, 0, 0], ["Sn", "1e", 0.5, 0.5, 0], ["Sn", "1g", 0.5, 0, 0.5], ["Ge", "1f", 0, 0.5, 0.5], ["Te", "2m", 0.2369, 0, 0.7378], ["Te", "2n", 0.2423, 0.5, 0.2552]]}}, "values": {"formation_energy_eV_per_atom": -0.581, "energy_above_hull_meV_per_atom": 60, "cohesive_energy_eV_per_atom": 3.48, "band_gap_eV": 0.3, "gap_is_direct": false, "least_direct_gap_eV": 0.51, "density_g_per_cm3": 5.82, "volume_Å3_per_atom": 30.69, "magnetic_order": "none", "formation_energy_with_spin_orbit_eV_per_atom": -0.569, "band_gap_with_spin_orbit_eV": 0.07, "least_direct_gap_with_spin_orbit_eV": 0.32, "dimensions_of_bonding": 3, "is_polar": false, "nearest_neighbours_Å": {"Ge–Te": 3.06, "Ca–Te": 3.12, "Sn–Te": 3.14}, "neighbours": {"Ca": "6 Te (4 at 3.12 and 2 at 3.13 Å) [CaTe₆ octahedron]", "Sn1": "6 Te (4 at 3.20 and 2 at 3.21 Å) [SnTe₆ octahedron]", "Sn2": "6 Te at 3.14 Å [SnTe₆ octahedron]", "Ge": "6 Te at 3.06 Å [GeTe₆ octahedron]", "Te1": "2 Ge at 3.06 Å, 1 Ca at 3.13 Å and 3 Sn (1 at 3.14 and 2 at 3.20 Å)", "Te2": "1 Ge at 3.06 Å, 2 Ca at 3.12 Å and 3 Sn (2 at 3.14 and 1 at 3.21 Å)"}, "lowest_mixture_of_other_formulas": [{"formula": "SnTe", "space_group": "Fm-3m", "share_of_atoms": 0.5, "formation_energy_eV_per_atom": -0.283, "structure_is_from": "the Materials Project"}, {"formula": "CaTe", "space_group": "Fm-3m", "share_of_atoms": 0.25, "formation_energy_eV_per_atom": -1.927, "structure_is_from": "the Materials Project"}, {"formula": "GeTe", "space_group": "R-3m", "share_of_atoms": 0.25, "formation_energy_eV_per_atom": -0.069, "structure_is_from": "Alexandria"}], "energy_above_that_mixture_meV_per_atom": 60}, "notes_on_the_results": {"notes": ["With a gap as narrow as this crystal's, r²SCAN+rVV10 can put the wrong valley lowest, as it does in Ge.", "Through its 6 Te, Ca shares edges with 2 Ca, 6 Sn and 4 Ge, and corners with 6 Sn. Through its 6 Te, Sn1 shares edges with 4 Ca, 6 Sn and 2 Ge, and corners with 6 Ge. Through its 6 Te, Sn2 shares edges with 2 Ca, 6 Sn and 4 Ge, and corners with 6 Ca. Through its 6 Te, Ge shares edges with 4 Ca, 6 Sn and 2 Ge, and corners with 6 Sn.", "No moments survive from a start with parallel spins.", "The band gap is indirect, from the zone-boundary point k = (0.5, 0, 0) to Γ. The least direct gap lies at Γ. Here k is in the reciprocal axes of the conventional cell.", "In r²SCAN+rVV10, a gap as narrow as this crystal's is often half the real one, or less."]}, "run_times": {"relaxation_and_ground_state": ["The learned potential PET-MAD, first guess at the structure, which DFT may not use (8 atoms): 14 s on 4 vCPUs (AMD EPYC).", "Our DFT code, r²SCAN+rVV10 single point, 4 runs (8 atoms): from 10 s (54 k-points, light settings) to 14 s (54 k-points, spin-polarised, light settings) on 4 vCPUs (AMD EPYC), summing to 48 s.", "Our DFT code, r²SCAN+rVV10 relaxation, 2 runs (8 atoms): 6 s (144 k-points, 4 steps) and 12 s (80 k-points, 6 steps) on 16 vCPUs (AMD EPYC).", "Our DFT code, r²SCAN+rVV10 single point with band energies (8 atoms, 96 k-points, bands at 135 k-points): 10 s on 16 vCPUs (AMD EPYC).", "Our DFT code, r²SCAN+rVV10 single point with band energies (8 atoms, 96 k-points, bands at 38 k-points): 16 s on 4 vCPUs (AMD EPYC).", "Our DFT code, r²SCAN+rVV10+SOC single point with band energies, 2 runs (8 atoms, 54 k-points): 12 s (bands at 11 k-points) and 21 s (with a search for the band edges over many further k-points) on 16 vCPUs (AMD EPYC).", "Together these used 21 vCPU-minutes."]}}